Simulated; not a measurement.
{"formula": "CsSO2F", "space_group": "Pnma", "property": "refractive index and optical absorption", "method": {"name": "r²SCAN by independent particles, moved to HSE06's gap, without excitons, local fields, phonons or spin–orbit coupling", "program": "dft", "known_error": "In our tests on 54 crystals with direct gaps over 1.2 eV, it missed the refractive index measured below the gap by 3% on average, while Abbe numbers were about a quarter too high, and absorption near the edge was often only half the measured."}, "notes": ["The onsets share the error of HSE06's gap. In our tests on 19 crystals other than halides to which it gave over 6 eV, HSE06 missed the measured gap, mostly an edge of absorption, by 0.65 eV on average, and was usually too narrow.", "The remaining notes are on the crystal's structure and ground state.", "The gap in r²SCAN is typically 20 to 30% too narrow, by our tests."], "values": {"refractive_index_at_long_wavelengths": 1.56, "electronic_permittivity": 2.44, "refractive_index_at_589_nm": 1.58, "refractive_index_at_589_nm_by_polarisation": {"along a": 1.54, "along b": 1.63, "along c": 1.57}, "birefringence_at_long_wavelengths": 0.084, "birefringence_at_589_nm": 0.088, "abbe_number": 55, "onset_of_direct_absorption_at_1_per_μm_eV": 6.2, "onset_above_band_gap_eV": 0.02, "onset_of_direct_absorption_at_10_per_μm_eV": 6.31, "direct_absorption_at_589_nm_per_μm": 0, "efficiency_of_an_ideal_solar_cell_0.5_μm_thick_by_direct_absorption_percent": 0.0}, "structure": {"cell": {"a": 7.868, "b": 6.734, "c": 7.96}, "sites": [["Cs", "4c", 0.1414, 0.25, 0.1112], ["S", "4c", 0.0648, 0.25, 0.6323], ["O", "8d", 0.0965, 0.0695, 0.7315], ["F", "4c", 0.2496, 0.25, 0.5076]], "relaxed_in": "r²SCAN", "starting_structure": "a calculated one from the Materials Project"}, "ground_state": {"method": "r²SCAN", "program": "dft", "energy_above_hull_meV_per_atom": 53, "magnetic_order": "none"}, "notes_on_the_results": {"notes": ["Every transition is moved up by 1.20 eV, which makes the least direct gap 6.20 eV, as in HSE06. The band gap in HSE06 is 6.18 eV, and without phonons nothing is absorbed between the two.", "The transition across r²SCAN's least direct gap, at Γ, is weak: its Kane energy 2|p|²/m is 0.36 eV, as a mean over polarisations (0.00 along a, 0.00 along b and 1.1 along c). The first transition at that point whose mean Kane energy is 1 eV or more lies 1.90 eV higher.", "Some polarisation reaches 1 per μm at 6.20 eV, and at 6.49 eV all of them do, a spread of 0.29 eV. By axis, it is first reached at 6.34 eV along a, 6.49 eV along b and 6.20 eV along c.", "Up to 13 eV, the mean ε₂, smoothed, has peaks of 1.3 at 6.6 eV, 1.6 at 8.1 eV, 1.8 at 9.6 eV and 2.5 at 12.1 eV."]}, "run_times": {"this_property": ["HSE06 single point with band energies (20 atoms, 3×3×3 k-mesh, bands at 8 k-points): 35 s on 16 vCPUs (AMD EPYC).", "r²SCAN single point with independent-particle optics, 2 runs (20 atoms, 48 k-points): 23 s (1 k-point for the optics, 47 empty bands) and 7.7 min (80 empty bands) on 4 vCPUs (AMD EPYC).", "Together these used 42 vCPU-minutes."]}}